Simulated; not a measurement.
{"series": "Ions by the loss of F from MoHFₙ, in the gas", "what_changes": "the number of F ligands, n", "about": "These values are gathered from the members' own records, and the series may have further members that aren't given here. A pair of members is compared in the methods that have both. The methods disagree on it if two put it in opposite orders, each by more than any stated margin, and it's otherwise too close to tell if one is within that margin. Signs are counted likewise. A percentage is null where the mean size is within the margin. Agreement between methods doesn't show that they're right.", "quantities": [{"quantity": "the threshold at 0 K of dissociative attachment, with the electron on what is lost, in eV", "methods_and_checks": ["A threshold is the least energy that an electron has to bring for the parts at rest, with no barrier or resonance calculated, and a negative one means that the step gives out energy. Single points in PySCF, in a triple-zeta basis with diffuse functions (quadruple zeta for CCSD(T)), on ωB97X-D3(BJ) structures, with a shared spin–orbit shift and, unless the value is vertical, zero-point energy. A member may never have been made. Each ion has the lowest form that any start reached. Other isomers weren't searched for, and may lie lower. Thresholds of attachment aren't checked against measurements."], "members": [{"member": "e⁻ + MoHF → MoH + F⁻", "ωB97M-V": 1.76, "PBE0-D3(BJ)": 1.67, "r²SCAN-D4": 1.77, "B2GP-PLYP-D3(BJ)": 1.69, "CCSD(T)": 1.67}, {"member": "e⁻ + MoHF2 → MoHF + F⁻", "ωB97M-V": 2.04, "PBE0-D3(BJ)": 2.01, "r²SCAN-D4": 2.08, "B2GP-PLYP-D3(BJ)": 2.01, "CCSD(T)": 2.02}, {"member": "e⁻ + MoHF3 → MoHF2 + F⁻", "ωB97M-V": 1.84, "PBE0-D3(BJ)": 1.88, "r²SCAN-D4": 2.07, "B2GP-PLYP-D3(BJ)": 1.84, "CCSD(T)": 1.83}, {"member": "e⁻ + MoHF4 → MoHF3 + F⁻", "ωB97M-V": 0.45, "PBE0-D3(BJ)": 0.52, "r²SCAN-D4": 0.82, "B2GP-PLYP-D3(BJ)": 0.48, "CCSD(T)": 0.49}, {"member": "e⁻ + MoHF5 → MoHF4 + F⁻", "ωB97M-V": -0.07, "PBE0-D3(BJ)": 0.12, "r²SCAN-D4": 0.52, "B2GP-PLYP-D3(BJ)": 0.04, "CCSD(T)": 0.03}], "agreement": {"margin": 0.05, "all methods": {"on_each_member's_sign": {"agree": 4, "disagree": 1}, "on_each_pair's_order": {"agree": 9, "disagree": 0, "too_close_to_tell": 1}}, "PBE0-D3(BJ) against ωB97M-V": {"on_each_member's_sign": {"agree": 4, "disagree": 1}, "on_each_pair's_order": {"agree": 10, "disagree": 0}, "mean_difference": 0.036, "mean_absolute_difference_as_percent_of_the_mean_size": 6.8, "mean_absolute_difference_in_changes_between_members_as_percent_of_their_mean_size": 11.8}, "r²SCAN-D4 against ωB97M-V": {"on_each_member's_sign": {"agree": 4, "disagree": 1}, "on_each_pair's_order": {"agree": 9, "disagree": 0, "too_close_to_tell": 1}, "mean_difference": 0.248, "mean_absolute_difference_as_percent_of_the_mean_size": 20.1, "mean_absolute_difference_in_changes_between_members_as_percent_of_their_mean_size": 26.6}, "B2GP-PLYP-D3(BJ) against ωB97M-V": {"on_each_member's_sign": {"agree": 4, "disagree": 0, "too_close_to_tell": 1}, "on_each_pair's_order": {"agree": 10, "disagree": 0}, "mean_difference": 0.008, "mean_absolute_difference_as_percent_of_the_mean_size": 3.9, "mean_absolute_difference_in_changes_between_members_as_percent_of_their_mean_size": 7.5}, "CCSD(T) against ωB97M-V": {"on_each_member's_sign": {"agree": 4, "disagree": 0, "too_close_to_tell": 1}, "on_each_pair's_order": {"agree": 10, "disagree": 0}, "mean_difference": 0.004, "mean_absolute_difference_as_percent_of_the_mean_size": 4.2, "mean_absolute_difference_in_changes_between_members_as_percent_of_their_mean_size": 7.8}}}, {"quantity": "the threshold at 0 K of dissociative ionisation, in eV", "methods_and_checks": ["A threshold is the least energy that an electron has to bring for the parts at rest, with no barrier or resonance calculated, and a negative one means that the step gives out energy. Single points in PySCF, in a triple-zeta basis with diffuse functions (quadruple zeta for CCSD(T)), on ωB97X-D3(BJ) structures, with a shared spin–orbit shift and, unless the value is vertical, zero-point energy. A member may never have been made. Each ion has the lowest form that any start reached. Other isomers weren't searched for, and may lie lower. The check that follows covers only the members that are marked as within it. On 16 measured thresholds of dissociative ionisation (of halomethanes, three hydrides and three carbonyls), ωB97M-V is off by a mean of 0.25 eV (2.1%), which passes the limit of 3% that was set beforehand, as do its trends."], "members": [{"member": "e⁻ + MoHF → MoH⁺ + F + 2 e⁻", "ωB97M-V": 12.57, "PBE0-D3(BJ)": 12.6, "r²SCAN-D4": 12.97, "B2GP-PLYP-D3(BJ)": 12.6, "CCSD(T)": 12.66}, {"member": "e⁻ + MoHF2 → MoHF⁺ + F + 2 e⁻", "ωB97M-V": 13.82, "PBE0-D3(BJ)": 13.81, "r²SCAN-D4": 14.07, "B2GP-PLYP-D3(BJ)": 13.88, "CCSD(T)": 13.96}, {"member": "e⁻ + MoHF3 → MoHF2⁺ + F + 2 e⁻", "ωB97M-V": 14.21, "PBE0-D3(BJ)": 14.14, "r²SCAN-D4": 14.25, "B2GP-PLYP-D3(BJ)": 14.18, "CCSD(T)": 14.18}, {"member": "e⁻ + MoHF4 → MoHF3⁺ + F + 2 e⁻", "ωB97M-V": 13.35, "PBE0-D3(BJ)": 13.27, "r²SCAN-D4": 13.44, "B2GP-PLYP-D3(BJ)": 13.33, "CCSD(T)": 13.38}, {"member": "e⁻ + MoHF5 → MoHF4⁺ (rearranged) + F + 2 e⁻", "note": "MoHF4⁺ has 1 stretched or broken Mo–H bond (2.77 Å) and 1 new F–H contact at a bonding distance (0.94 Å). So this value isn't comparable with an intact ion's. CCSD(T) is unsure, since its triples move it by 0.74 eV for this value. In ωB97M-V, MoHF4⁺ is a mixture of spins (⟨S²⟩ is 0.98, against 0.00 for a pure singlet), and no energy is corrected for that. Its own record has more doubts.", "ωB97M-V": 12.52, "PBE0-D3(BJ)": 12.65, "r²SCAN-D4": 13.4, "B2GP-PLYP-D3(BJ)": 12.76, "CCSD(T)": 12.73}], "agreement": {"margin": 0.05, "all methods": {"on_each_member's_sign": {"agree": 5, "disagree": 0}, "on_each_pair's_order": {"agree": 8, "disagree": 0, "too_close_to_tell": 2}}, "PBE0-D3(BJ) against ωB97M-V": {"on_each_member's_sign": {"agree": 5, "disagree": 0}, "on_each_pair's_order": {"agree": 9, "disagree": 0, "too_close_to_tell": 1}, "mean_difference": 0.0, "mean_absolute_difference_as_percent_of_the_mean_size": 0.5, "mean_absolute_difference_in_changes_between_members_as_percent_of_their_mean_size": 11.2}, "r²SCAN-D4 against ωB97M-V": {"on_each_member's_sign": {"agree": 5, "disagree": 0}, "on_each_pair's_order": {"agree": 8, "disagree": 0, "too_close_to_tell": 2}, "mean_difference": 0.332, "mean_absolute_difference_as_percent_of_the_mean_size": 2.5, "mean_absolute_difference_in_changes_between_members_as_percent_of_their_mean_size": 43.0}, "B2GP-PLYP-D3(BJ) against ωB97M-V": {"on_each_member's_sign": {"agree": 5, "disagree": 0}, "on_each_pair's_order": {"agree": 9, "disagree": 0, "too_close_to_tell": 1}, "mean_difference": 0.056, "mean_absolute_difference_as_percent_of_the_mean_size": 0.6, "mean_absolute_difference_in_changes_between_members_as_percent_of_their_mean_size": 13.4}, "CCSD(T) against ωB97M-V": {"on_each_member's_sign": {"agree": 5, "disagree": 0}, "on_each_pair's_order": {"agree": 9, "disagree": 0, "too_close_to_tell": 1}, "mean_difference": 0.088, "mean_absolute_difference_as_percent_of_the_mean_size": 0.8, "mean_absolute_difference_in_changes_between_members_as_percent_of_their_mean_size": 12.7}}}, {"quantity": "the threshold at 0 K of dissociative attachment, with the electron on what remains, in eV", "methods_and_checks": ["A threshold is the least energy that an electron has to bring for the parts at rest, with no barrier or resonance calculated, and a negative one means that the step gives out energy. Single points in PySCF, in a triple-zeta basis with diffuse functions (quadruple zeta for CCSD(T)), on ωB97X-D3(BJ) structures, with a shared spin–orbit shift and, unless the value is vertical, zero-point energy. A member may never have been made. Each ion has the lowest form that any start reached. Other isomers weren't searched for, and may lie lower. Thresholds of attachment aren't checked against measurements."], "members": [{"member": "e⁻ + MoHF → MoH⁻ + F", "note": "The methods disagree on the spin of MoH⁻: the septet is lower in PBE0-D3(BJ) and r²SCAN-D4, by up to 0.05 eV. The relaxed MoH⁻ is taken as the quintet in every method. In the reference determinant of CCSD(T), MoH⁻ is a mixture of spins (⟨S²⟩ is 6.57, against 6.00 for a pure quintet), which makes CCSD(T) and B2GP-PLYP-D3(BJ) less sure.", "ωB97M-V": 4.56, "PBE0-D3(BJ)": 4.53, "r²SCAN-D4": 4.69, "B2GP-PLYP-D3(BJ)": 4.63, "CCSD(T)": 4.44}, {"member": "e⁻ + MoHF2 → MoHF⁻ + F", "ωB97M-V": 4.16, "PBE0-D3(BJ)": 3.97, "r²SCAN-D4": 4.14, "B2GP-PLYP-D3(BJ)": 4.14, "CCSD(T)": 4.03}, {"member": "e⁻ + MoHF3 → MoHF2⁻ + F", "ωB97M-V": 3.85, "PBE0-D3(BJ)": 3.77, "r²SCAN-D4": 4.06, "B2GP-PLYP-D3(BJ)": 3.87, "CCSD(T)": 3.78}, {"member": "e⁻ + MoHF4 → MoHF3⁻ + F", "ωB97M-V": 2.3, "PBE0-D3(BJ)": 2.34, "r²SCAN-D4": 2.8, "B2GP-PLYP-D3(BJ)": 2.4, "CCSD(T)": 2.33}, {"member": "e⁻ + MoHF5 → MoHF4⁻ + F", "note": "CCSD(T) is unsure, since its triples move it by 0.78 eV for this value.", "ωB97M-V": 0.06, "PBE0-D3(BJ)": 0.26, "r²SCAN-D4": 0.93, "B2GP-PLYP-D3(BJ)": 0.25, "CCSD(T)": 0.14}], "agreement": {"margin": 0.05, "all methods": {"on_each_member's_sign": {"agree": 5, "disagree": 0}, "on_each_pair's_order": {"agree": 10, "disagree": 0}}, "PBE0-D3(BJ) against ωB97M-V": {"on_each_member's_sign": {"agree": 5, "disagree": 0}, "on_each_pair's_order": {"agree": 10, "disagree": 0}, "mean_difference": -0.012, "mean_absolute_difference_as_percent_of_the_mean_size": 3.6, "mean_absolute_difference_in_changes_between_members_as_percent_of_their_mean_size": 8.3}, "r²SCAN-D4 against ωB97M-V": {"on_each_member's_sign": {"agree": 5, "disagree": 0}, "on_each_pair's_order": {"agree": 10, "disagree": 0}, "mean_difference": 0.338, "mean_absolute_difference_as_percent_of_the_mean_size": 11.6, "mean_absolute_difference_in_changes_between_members_as_percent_of_their_mean_size": 19.8}, "B2GP-PLYP-D3(BJ) against ωB97M-V": {"on_each_member's_sign": {"agree": 5, "disagree": 0}, "on_each_pair's_order": {"agree": 10, "disagree": 0}, "mean_difference": 0.072, "mean_absolute_difference_as_percent_of_the_mean_size": 2.7, "mean_absolute_difference_in_changes_between_members_as_percent_of_their_mean_size": 4.6}, "CCSD(T) against ωB97M-V": {"on_each_member's_sign": {"agree": 5, "disagree": 0}, "on_each_pair's_order": {"agree": 10, "disagree": 0}, "mean_difference": -0.042, "mean_absolute_difference_as_percent_of_the_mean_size": 2.9, "mean_absolute_difference_in_changes_between_members_as_percent_of_their_mean_size": 5.2}}}]}